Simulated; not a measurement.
{"formula": "Ba6Ge2O", "space_group": "P2_1/c", "property": "relaxed structure and formation energy", "method": {"name": "r²SCAN", "program": "dft", "known_error": "On alloys and other crystals with few anions or none in our tests, it missed measured formation enthalpies by 0.05 eV per atom and volumes by 1.5% on average. Its competing phases and elements may have used one too. Put on one zero, their energies agreed within 0.13 meV per atom in nine of ten, but about one magnetic run in fifty ended in another state."}, "notes": ["The hull is built from a list of measured and predicted phases of these elements, in the same method. Most of those were relaxed by a learned potential and then loosely by DFT, which in a few left the potential's cell as it was.", "A label such as Ba1 counts that element's sites, in the structure's order.", "The formation energy is relative to bcc Ba, diamond Ge and O₂ molecules.", "Our list of phases has no other structure of this formula, so none was compared."], "caution": "Some of these results are doubtful; see the notes after them.", "values": {"formation_energy_eV_per_atom": -0.997, "energy_above_hull_meV_per_atom": 59, "cohesive_energy_eV_per_atom": 3.53, "band_gap_eV": 0.19, "gap_is_direct": true, "least_direct_gap_eV": 0.19, "density_g_per_cm3": 4.8, "volume_Å3_per_atom": 37.9, "magnetic_order": "none", "kind_of_order_is_decided_in_this_method": false, "dimensions_of_bonding": 3, "is_polar": false, "nearest_neighbours_Å": {"Ba–O": 2.73, "Ba–Ge": 3.29}, "neighbours": {"Ba1": "1 O at 2.87 Å and 3 Ge (1 at 3.31, 1 at 3.59 and 1 at 3.87 Å)", "Ba2": "1 O at 2.73 Å, 3 Ge (1 at 3.29, 1 at 3.60 and 1 at 3.89 Å) and 4 Ba at 3.84 to 3.98 Å", "Ba3": "1 O at 2.76 Å and 2 Ge at 3.32 and 3.38 Å", "Ge": "8 Ba at 3.29 to 3.89 Å [1 more Ba at 4.49 Å]", "O": "6 Ba (2 at 2.73, 2 at 2.76 and 2 at 2.87 Å) [OBa₆ octahedron]"}, "lowest_mixture_of_other_formulas": [{"formula": "Ba3GeO", "space_group": "Pnma", "share_of_atoms": 0.556, "formation_energy_eV_per_atom": -1.517, "structure_is_from": "the Materials Project"}, {"formula": "Ba2Ge", "space_group": "Pnma", "share_of_atoms": 0.333, "formation_energy_eV_per_atom": -0.64, "structure_is_from": "the Materials Project"}, {"formula": "Ba", "share_of_atoms": 0.111}], "energy_above_that_mixture_meV_per_atom": 59}, "structure": {"cell": {"a": 7.612, "b": 8.134, "c": 13.375, "beta": 124.53}, "sites": [["Ba", "4e", 0.1277, 0.2018, 0.4436], ["Ba", "4e", 0.2391, 0.6804, 0.4469], ["Ba", "4e", 0.3415, 0.0317, 0.2383], ["Ge", "4e", 0.2251, 0.0712, 0.7495], ["O", "2a", 0, 0, 0]], "relaxed_in": "r²SCAN", "before_relaxation": {"source": "a calculated one from the Alexandria database", "space_group": "P2_1/c", "cell": {"a": 7.64, "b": 8.265, "c": 13.506, "beta": 124.36}, "sites": [["Ba", "4e", 0.1234, 0.1993, 0.4414], ["Ba", "4e", 0.2386, 0.6785, 0.4442], ["Ba", "4e", 0.3465, 0.0339, 0.2381], ["Ge", "4e", 0.2209, 0.0766, 0.7498], ["O", "2a", 0, 0, 0]]}}, "notes_on_the_results": {"notes": ["DFT reaches this structure both by itself and after a learned potential has taken the relaxation's first steps. No distortion of lower symmetry was looked for, except any that an order of spins or orbitals brings, so the crystal may be unstable against one.", "With a gap as narrow as this crystal's, r²SCAN can put the wrong valley lowest, as it does in Ge.", "No lower state came from starting with parallel spins. A rougher run with a net moment of 2 μB held in the primitive cell lay 10.6 meV per atom lower, so a state with moments probably lies lower. In the run that had moments, the largest on an atom was 0.03 μB.", "The band gap is direct, at the zone-boundary point k = (0.5, 0, 0). Here k is in the reciprocal axes of the conventional cell.", "In r²SCAN, a gap as narrow as this crystal's is often half the real one, or less."]}, "run_times": {"relaxation_and_ground_state": ["The learned potential PET-MAD, first guess at the structure, which DFT may not use (18 atoms): 14 s on 4 vCPUs (Intel Xeon).", "r²SCAN single point, 3 runs (18 atoms): from 19 s (36 k-points, light settings) to 67 s (18 k-points, spin-polarised) on 4 vCPUs (AMD EPYC), summing to 2.3 min.", "r²SCAN single point, 5 runs (18 atoms, light settings): from 15 s (72 k-points) to 30 s (72 k-points, spin-polarised) on 16 vCPUs (AMD EPYC), summing to 1.9 min.", "r²SCAN relaxation, 8 runs (18 atoms): from 10 s (18 k-points, 4 steps) to 73 s (60 k-points, spin-polarised, 9 steps) on 16 vCPUs (AMD EPYC), summing to 4.3 min.", "r²SCAN single point with band energies, 2 runs (18 atoms, 36 k-points): 20 s (bands at 22 k-points) and 36 s (bands at 95 k-points) on 16 vCPUs (AMD EPYC).", "Together these used 2.1 vCPU-hours."]}}